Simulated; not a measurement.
{"formula": "MgAl2O4", "space_group": "Imma", "property": "band gap under pressure", "method": {"name": "r²SCAN, from cells of slightly less and more volume with the shape and atoms relaxed, at 0 K", "program": "dft", "known_error": "In our tests of r²SCAN on nine mostly stiff crystals without moments, the gap's dE/d ln V was on average 1.0 eV from the measured one and its dE/dP 7 meV per GPa, though a soft crystal's error per GPa can be many times that."}, "notes": ["The remaining notes are on the crystal's structure and ground state.", "The gap in r²SCAN is typically 20 to 30% too narrow, by our tests."], "values": {"gap_slope_with_pressure_meV_per_GPa": 44.9, "gap_slope_with_log_volume_eV": -9.47, "least_direct_gap_slope_with_log_volume_eV": -9.44, "hydrostatic_bulk_modulus_GPa": 211}, "measured": ["Measured on MgAl2O4 (Fd-3m): bulk modulus 197 GPa (polycrystal, 294 K, impulse excitation).", "Measured on MgAl2O4 (spinel, Fd-3m): bulk modulus 202 GPa (adiabatic).", "Measured on MgAl2O4 (spinel, Fd-3m): bulk modulus 195 GPa (isothermal)."], "structure": {"cell": {"a": 5.65, "b": 5.715, "c": 8.04}, "sites": [["Mg", "4c", 0.25, 0.25, 0.25], ["Al", "4a", 0, 0, 0], ["Al", "4e", 0, 0.25, 0.6345], ["O", "8h", 0, 0.0008, 0.2346], ["O", "8i", 0.2354, 0.25, 0.9966]], "relaxed_in": "r²SCAN", "starting_structure": "a calculated one from the Materials Project"}, "ground_state": {"method": "r²SCAN", "program": "dft", "energy_above_hull_meV_per_atom": 39, "band_gap_eV": 5.65, "magnetic_order": "none"}, "notes_on_the_results": {"notes": ["With 2% less and more volume (steps of 0.02 in ln V), and the shape and atoms relaxed, the pressure changes by +4.39 and −4.05 GPa, which is a bulk modulus of 211 GPa. Each 1% of volume changes a by 0.35%, b by 0.34% and c by 0.30%.", "The r²SCAN gap changes by +190 meV when squeezed and by −188 meV when stretched, so dE/d ln V is −9.47 eV and dE/dP is 44.9 meV per GPa.", "The least direct gap changes by +190 meV when squeezed and by −188 meV when stretched, so its dE/d ln V is −9.44 eV and its dE/dP is 44.8 meV per GPa.", "The remaining notes are on the crystal's structure and ground state.", "The crystal lies 39 meV per atom above another structure of this formula, a measured one (COD 9005807) in space group Fd-3m."]}, "run_times": {"this_property": ["r²SCAN relaxation in a fixed cell, 6 runs (14 atoms, 300 k-points): from 6 s (1 step) to 10 s (4 steps) on 16 vCPUs (AMD EPYC), summing to 48 s.", "r²SCAN single point with band energies, 3 runs (14 atoms, 4×4×4 k-mesh, bands at 56 k-points): 10 to 11 s each on 4 vCPUs (Intel Xeon), summing to 31 s.", "Together these used 15 vCPU-minutes."]}}